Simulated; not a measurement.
{"material": "amorphous Zr₃₁Cu₂₇Mo₂₆N₁₆", "nominal_atomic_percent": {"Cu": 27.0, "Mo": 26.0, "N": 16.0, "Zr": 31.0}, "how_its_cells_were_made": "The learned potential PET-MAD-S 1.6 cooled 6 melts of about 100 atoms (starting temperature 3200 to 3800 K) at 70 to 83 K/ps, with its pressure corrected to DFT's, to 45% of their starting temperature, and then to 300 K in a few ps. VASP, in r²SCAN at one k-point, without spin, then relaxed each glass's atoms and volume at 0 K. Springs keep nitrogen atoms from pairing while a cell is hot, so a real melt might lose that nitrogen as gas. So fast a quench leaves more disorder than a real glass has, and the composition may really crystallise or unmix.", "cells": 6, "density": {"method": "The volume that VASP's r²SCAN gave after the learned potential's quench.", "known_error": "Against 31 measured amorphous metals it was 3% high on average, and its root-mean-square error in a change was 9%.", "g_per_cm3": 7.88}, "resistivity": {"method": "Calculated by the Kubo–Greenwood formula, in r²SCAN without spin, by our plane-wave PAW DFT code, at 500 eV on a shifted 3×3×3 mesh. The formula's delta function is broadened to a half-width of 0.1 eV at 1/e of its height. The cells' conductivities are averaged over the axes and then over the cells. The structure is VASP's relaxed one, with no thermal motion, so the temperature enters only by the Fermi function. Spin–orbit coupling, localisation beyond the cell, and a real sample's impurities, voids and surfaces are left out.", "known_error": "It narrowly missed our bar on 93 measured amorphous metals with under 40% of Mn, Fe and Co. It was about 10% low on average, and the root-mean-square error of the logarithm was 26% (32% among films), against 53% for one constant. By a split made afterwards, the 71 that are based on transition metals give 21% against 28%, with 83% of clearly different pairs in the right order, where our bar is 85%. All ten that measure over 300 µΩ cm came out at 0.4 to 0.7 of that. Only one of the 93 held nitrogen, and none was a boride or phosphide of an early transition metal.", "numerical_tests": "In tests on other cells, a 4×4×4 mesh moved seven resistivities by −2 to +7%. In PBEsol, 200 atoms moved three glasses' by about 1%, and raised a better conductor's by 19%. Our own sum on VASP's matrix elements agreed within 3% in three cells, in r²SCAN and PBEsol.", "cautions": ["Some of these results are doubtful; see the notes after them."], "at_300_k_microohm_cm": 185.0, "its_standard_error_over_the_cells": 5.0, "by_cell_microohm_cm": {"1": 202.0, "2": 174.0, "3": 201.0, "4": 180.0, "5": 175.0, "6": 184.0}, "at_other_broadenings_microohm_cm": {"0.05 eV": 184.0, "0.2 eV": 184.0, "0.4 eV": 177.0}, "notes_on_the_results": {"cautions": ["In cells 1 and 2, the program found no broadening at which the conductivity is level at 300 K.", "Among the checked alloys that were calculated at 100 to 200 µΩ cm, one constant did as well as this method (22%), so a small difference from another such alloy may not be real."]}}, "thermal_conductivity": {"method": "The electrons' part is from the same Kubo–Greenwood sums, in r²SCAN without spin, by our plane-wave PAW DFT code. The vibrations' part is by the harmonic theory of Allen and Feldman, in r²SCAN without spin, by our plane-wave PAW DFT code. That relaxed the atoms of cells 1 and 2 again, and found the force constants by perturbation theory, at 500 eV and Γ with the levels smeared by 0.2 eV. They were interpolated to 4×4×4 wavevectors, and the theory's delta function was given a standard deviation of 0.57 to 0.6 meV. The structure is frozen at every temperature. Anharmonicity and the long free paths of sound waves are left out.", "known_error": "It failed our check on 17 totals from laboratories, with a root-mean-square error of the logarithm of 44%, against 42% for a guess from one resistivity for all. Without one paper's three Fe–Sn films, whose values are indirect, those are 27 and 39%. By a split made afterwards, the seven non-magnetic ones, all bulk glasses of Zr or Pd, give 9 and 15%, but are too few to judge by. The electrons' part has the resistivity's error. In five non-magnetic glasses the vibrations' part was 0.4 to 0.8 of what the measured total leaves after the Wiedemann–Franz law. Only room temperature was compared.", "total_at_300_k_w_per_m_k": 4.54, "electrons_part_at_300_k_w_per_m_k": 3.92, "their_lorenz_number_v2_per_k2": 2.42e-08, "vibrations_part_at_300_k_w_per_m_k": 0.63, "total_by_temperature_w_per_m_k": {"100 K": 1.8, "150 K": 2.53, "200 K": 3.22, "250 K": 3.89, "300 K": 4.54, "400 K": 5.85, "500 K": 7.17, "600 K": 8.51}}, "thermopower": {"method": "The same Kubo–Greenwood sums, in r²SCAN without spin, by our plane-wave PAW DFT code.", "known_error": "It isn't converged in the mesh or the broadening, and halving or doubling that flipped its sign in about a third of 270 alloys. In three papers' nine glasses, eight of them based on Ca or Ga, its sign was right, and its root-mean-square error was 4 µV/K, against 6 for guessing zero. It didn't follow their changes with composition.", "at_300_k_microvolt_per_k": 3.5, "its_standard_error_over_the_cells": 1.0, "at_other_broadenings_microvolt_per_k": {"0.05 eV": 4.9, "0.2 eV": 1.7}}, "density_of_states": {"method": "Our sums over the same levels, in r²SCAN without spin, by our plane-wave PAW DFT code, each broadened by exp(−x²/s²) with s = 0.15 eV, and counting both spins.", "known_error": "It wasn't checked against measurements. A measured Sommerfeld coefficient is larger than the bare one, by the electrons' coupling to vibrations and spins.", "at_the_fermi_level_per_ev_and_atom": 0.59, "bare_sommerfeld_coefficient_mj_per_k2_and_mole_of_atoms": 1.4, "by_depth_below_the_fermi_level_per_ev_and_atom": {"0.5 eV": 0.69, "1 eV": 0.78, "1.5 eV": 0.81, "2 eV": 0.86, "2.5 eV": 1.17, "3 eV": 1.61, "3.5 eV": 1.69, "4 eV": 1.57, "4.5 eV": 0.91, "5 eV": 0.68, "5.5 eV": 0.53, "6 eV": 0.47, "6.5 eV": 0.29, "7 eV": 0.11, "7.5 eV": 0.04, "8 eV": 0.0}}, "thermodynamics": {"method": "Our harmonic sums over the modes of cells 1 and 2, in r²SCAN without spin, by our plane-wave PAW DFT code, at constant volume and with no part for electrons or spins.", "known_error": "They weren't checked against measurements. They leave out anharmonicity, expansion, the glass transition and the configurational entropy.", "heat_capacity_j_per_g_k": {"100 K": 0.192, "150 K": 0.248, "200 K": 0.279, "250 K": 0.297, "300 K": 0.309, "400 K": 0.323, "500 K": 0.33, "600 K": 0.334}, "vibrational_entropy_at_300_k_j_per_k_and_mole_of_atoms": 30.6, "zero_point_energy_mev_per_atom": 39.2}, "run_times": ["r²SCAN ground state and Kubo–Greenwood sums in our DFT code, 6 runs (97 to 103 atoms): 225 to 331 s each on 16 vCPUs (AMD EPYC).", "r²SCAN relaxation, perturbation theory and Allen–Feldman sums in our DFT code, 2 runs (97 to 103 atoms): 696 to 911 s each on 16 vCPUs (AMD EPYC)."]}